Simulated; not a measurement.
{"formula": "Ni2RhIr3", "space_group": "C2/c", "property": "Mössbauer parameters", "of": {"nucleus": "193Ir"}, "method": {"name": "r²SCAN", "program": "dft", "known_error": "These runs use the DFT code's usual PAW data, as the ground state did."}, "notes": ["The hyperfine field rests on the calculated magnetic order, leaves out its orbital and dipolar parts, which can be as large, and isn't given as a value. It has hardly been tested at this nucleus, and may be several times off.", "Spin–orbit coupling is left out, which can move the gradients at and beside Ir. In our tests it moved some heavy elements' by next to nothing, and Bi's in Bi₂Se₃ by over half.", "The gradients are those of the magnetic state, whose order, uneven filling of the orbitals or slight distortion can give a site a gradient or an asymmetry that the structure's symmetry forbids."], "caution": "The crystal's structure or ground state is in some doubt; see the notes after the results.", "structure": {"cell": {"a": 12.927, "b": 5.25, "c": 4.599, "beta": 90.38}, "sites": [["Ni", "8f", 0.1685, 0.1233, 0.0844], ["Rh", "4e", 0, 0.8754, 0.25], ["Ir", "4e", 0, 0.3709, 0.25], ["Ir", "8f", 0.1692, 0.3768, 0.5826]], "relaxed_in": "r²SCAN", "starting_structure": "a calculated one from the Alexandria database"}, "values": {"sites": {"Ir1": {"isomer_shift_mm_per_s": 0.65, "quadrupole_splitting_mm_per_s": 0.71, "Vzz_1e21_V_per_m2": 4.62, "asymmetry": 0.01, "Vzz_axis": "at 90° to its shortest bond (to Rh)", "contact_hyperfine_field_T": null}, "Ir2": {"isomer_shift_mm_per_s": 0.6, "quadrupole_splitting_mm_per_s": -0.9, "Vzz_1e21_V_per_m2": -5.81, "asymmetry": 0.22, "Vzz_axis": "towards a neighbouring Ir", "contact_hyperfine_field_T": null}}, "mean_isomer_shift_mm_per_s": 0.62}, "ground_state": {"method": "r²SCAN", "program": "dft", "energy_above_hull_meV_per_atom": 37, "magnetic_order": "ferromagnetic", "kind_of_order_is_decided_in_this_method": false}, "notes_on_the_results": {"notes": ["The parameters are for atoms at rest. Velocities are for the γ ray of 73 keV. The splitting has the sign of eQVzz, for the ground level's tabulated quadrupole moment Q of +751 mb (Stone, IAEA, INDC(NDS)-0833, 2021). A site's number counts its element's sites in the structure's order.", "At Ir1 the calculation gives a contact hyperfine field of −6.5 T, counted as positive along the crystal's net spin moment.", "At Ir2 the calculation gives a contact hyperfine field of −11.9 T, counted as positive along the crystal's net spin moment.", "By Löwdin's projections in the DFT code, Ir1's d orbitals hold 7.88 electrons, and dxy + dx²−y² − (dxz + dyz)/2 − dz² is +0.05, with z along the axis of Vzz; Ir2's d orbitals hold 7.89 electrons, and dxy + dx²−y² − (dxz + dyz)/2 − dz² is +0.06, with z along the axis of Vzz. These counts move charge from anions to cations, so they compare only between sites with like neighbours, and to about 0.03 electron. A positive imbalance makes Vzz more positive, but uneven p orbitals, which aren't counted, often outweigh it.", "The isomer shift is against Ir metal, from the density at the nucleus by a straight line that is fitted to the measured shifts of 7 sites. So few sites make the known error itself unsure, and five of them are complex ions, which we calculated in salts of our own choice.", "The remaining notes are on the crystal's structure and ground state.", "The magnetic order is undecided, since the lowest states are too close to rank with confidence. DFT often gives a metal weak moments that the real one lacks, so this one's may not be real."]}, "run_times": {"this_property": ["r²SCAN single point with electric field gradients (12 atoms, 1,152 k-points, spin-polarised): 5.8 min on 16 vCPUs (Intel Xeon).", "r²SCAN single point with electric field gradients on a coarser k-mesh as a check (12 atoms, 576 k-points, spin-polarised): 77 s on 16 vCPUs (Intel Xeon).", "r²SCAN single point (12 atoms, 576 k-points, spin-polarised): 3.2 min on 16 vCPUs (Intel Xeon).", "Together these used 2.7 vCPU-hours."]}}